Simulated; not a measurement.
{"material": "amorphous SiO₂/largely crystalline HfO₂ with an oxide layer of 50% Nb and 50% Ta", "family": "dipole layers between amorphous silica and largely crystalline hafnia", "design": {"dopant": "Nb", "codopant": "Ta", "share": 50}, "added_cations_1e14_per_cm2": {"Nb": 3.63, "Ta": 3.63}, "method": "Learned potentials made this structure. NEP89 quenched the two films, and PET-MAD relaxed them, and then, with every mass set to 25 u, melted the middle of the stack at 5000 K, held it at 3200 K for 4.5 ps, cooled it to 1400 K in 9 ps and then to 100 K, and relaxed it. r²SCAN at 500 eV (PAW, Γ point, dipole correction) then relaxed it for up to 12 steps, towards 0.12 eV/Å. Atoms tagged 0 stayed where the potentials put them, and those tagged 2 moved as one body. The undoped stacks' and crystalline oxides' values were calculated beforehand in the DFT code, with the same PAW files. A threshold shift is the vacuum step of a blank, which is the same stack with a layer of HfO₂, less this stack's.", "check_against_measurements": "This method missed its check: for six elements, differences between mean shifts were 0.32 V off, where 0.25 was allowed and predicting no change gives 0.44. That supports a large change's direction, and not its size. The other quantities are unchecked. No measured shift was compared for Nb.", "limits": "There is no silicon channel, gate metal or fixed charge, and the layer was put at the interface by hand. The potentials have no explicit long-range electrostatics. PET-MAD's energies favour large dipoles more than r²SCAN's do, so it probably exaggerates differences between layers. The slab's free faces can set its gap. The melt's height is fixed by an assumed volume for each oxide, which the added thickness mostly repeats.", "note": "This is one small glass. Its step scatters from glass to glass by 0.6 to 1.2 V, depending on the layer, so only the mean of many is a prediction. A state's shares are as the DFT code divides it among the atoms, and another division would give other shares.", "zero_of_the_shifts": "The blank only adds HfO₂ to HfO₂, which should shift nothing, yet its vacuum step lies 0.26 ± 0.05 V from that of the stack with no layer, for an unknown cause. So the zero of these shifts is unsure by about that much, and those from the blank were mostly more negative than the measured ones. This layer's mean shift is negative from the blank and positive from the stack with no layer, so the calculation doesn't show which way it moves a threshold.", "threshold_shift_of_all_cells_V": {"mean": -0.201, "standard_error": 0.067, "cells": 128, "mean_from_the_stack_with_no_layer": 0.063}, "r2SCAN": {"vacuum_step_hafnia_less_silica_eV": -1.748, "slab_gap_eV": 3.496, "highest_filled_state_shares": {"O": 0.95, "Si": 0.0, "Hf": 0.04, "Nb": 0.0, "Ta": 0.0}, "lowest_empty_state_shares": {"O": 0.31, "Si": 0.0, "Hf": 0.03, "Nb": 0.48, "Ta": 0.18}, "threshold_shift_V": 0.518, "largest_force_left_eV_per_angstrom": 0.063, "dopants": {"Nb": {"effective_coordination_number": 4.37, "oxygen_bond_angstrom": 1.905, "share_of_its_oxygens_on_Si": 0.0, "share_of_its_oxygens_on_Hf": 0.55}, "Ta": {"effective_coordination_number": 5.23, "oxygen_bond_angstrom": 1.941, "share_of_its_oxygens_on_Si": 0.05, "share_of_its_oxygens_on_Hf": 0.48}}, "Si_O_Si_bridges": 47, "oxygens_on_one_Si": 2, "O_O_bonds": 0}, "structure_from_the_learned_potentials": {"cell_angstrom": [10.5, 10.5, 30.0], "elements": "O Si O O Si Si O O O O O Si O Si O Si O O Si O O O O Si Si O Si O Si O Si O O O Si Si O O Si O O O Si O Si O Si Si Si O O O Si Si O O O Si O O O O O O O Si O O O O O O O O O Hf Hf O O O O O O O O Hf O O O O O O O Hf O O O O O O Hf Hf O O O O Hf O Hf Hf O O O Hf Hf O O O O Hf O O O Hf O Hf O O O Hf Hf Hf O Hf O Hf O Hf Hf Hf Hf O O Hf Nb Ta O O O Nb O O O Ta Nb O O O O Nb O Ta O O O O O O O O O Ta", "tags": "1000001100100110001011011011110010101011100100010011000011100010000010102122111222221221122212122111122111111221111212211121222222222211112211111111111111111111111111111111", "positions_angstrom": [[8.386, 9.436, 9.747], [5.124, 1.172, 6.341], [5.323, 3.706, 8.679], [8.865, 1.651, 6.044], [7.66, 2.62, 6.562], [10.136, 1.412, 7.014], [7.862, 1.11, 12.762], [3.998, 0.392, 10.409], [8.237, 4.099, 6.31], [4.528, 6.225, 8.685], [10.295, 0.5, 12.162], [8.641, 9.618, 8.171], [7.549, 8.554, 5.319], [4.672, 1.482, 11.361], [3.537, 2.566, 11.733], [0.167, 6.698, 8.705], [8.772, 8.165, 7.468], [3.753, 8.69, 9.146], [2.917, 10.028, 9.601], [9.89, 0.076, 7.892], [10.042, 4.252, 10.302], [5.242, 0.976, 12.775], [0.75, 8.021, 7.908], [9.825, 7.286, 11.676], [0.93, 9.864, 12.221], [2.434, 0.303, 8.204], [7.346, 8.609, 10.692], [8.248, 7.636, 11.61], [2.384, 3.399, 10.975], [3.181, 4.391, 9.997], [5.025, 7.752, 8.729], [9.002, 6.321, 5.5], [5.965, 1.971, 10.461], [10.246, 2.674, 8.042], [9.173, 1.622, 11.968], [6.013, 2.256, 8.876], [5.045, 1.43, 17.261], [3.163, 4.462, 7.281], [10.313, 2.779, 9.653], [9.934, 5.846, 12.388], [6.572, 9.594, 11.679], [3.552, 1.296, 5.96], [1.809, 5.321, 6.979], [1.627, 10.313, 13.661], [9.44, 5.14, 6.528], [1.423, 5.681, 8.532], [2.34, 0.419, 6.595], [10.358, 4.369, 11.923], [8.935, 7.883, 5.86], [7.305, 10.165, 7.446], [1.77, 9.781, 10.79], [1.475, 4.18, 12.074], [4.047, 4.688, 8.673], [1.264, 8.144, 6.359], [5.156, 1.198, 7.978], [0.493, 4.634, 6.259], [6.246, 7.852, 9.792], [6.595, 0.093, 12.953], [9.18, 1.822, 10.343], [9.471, 5.82, 8.006], [0.996, 1.225, 6.189], [10.416, 8.448, 5.456], [3.713, 8.772, 15.928], [2.024, 6.709, 6.113], [6.22, 2.295, 5.85], [6.49, 9.203, 6.398], [7.465, 2.416, 8.167], [5.609, 8.139, 7.253], [10.38, 7.182, 10.174], [2.268, 9.375, 6.072], [1.348, 2.426, 10.142], [5.518, 10.246, 5.663], [4.411, 5.011, 24.631], [2.98, 3.04, 18.549], [6.895, 10.26, 22.864], [8.37, 3.26, 24.25], [9.41, 6.767, 20.596], [3.06, 8.435, 20.943], [2.865, 1.91, 15.022], [1.645, 3.257, 22.865], [4.413, 8.509, 24.628], [6.892, 3.261, 22.868], [9.618, 3.268, 22.663], [4.413, 1.51, 24.628], [4.424, 6.329, 16.363], [5.78, 5.011, 23.158], [4.371, 10.262, 22.671], [5.629, 6.675, 19.17], [8.074, 6.638, 19.06], [1.646, 6.756, 22.867], [1.971, 1.505, 24.678], [9.665, 1.512, 24.617], [5.501, 1.593, 21.005], [0.532, 5.007, 23.15], [10.371, 2.158, 15.104], [7.225, 8.511, 24.679], [1.97, 5.004, 24.68], [0.225, 1.446, 20.981], [10.122, 4.719, 14.709], [0.44, 3.195, 19.134], [1.617, 1.416, 19.264], [0.535, 8.506, 23.147], [4.367, 6.762, 22.672], [2.985, 1.62, 20.735], [8.237, 8.538, 20.767], [6.762, 5.141, 17.404], [6.809, 1.754, 18.689], [5.608, 3.406, 19.049], [6.832, 8.419, 19.162], [0.536, 1.506, 23.147], [7.226, 1.509, 24.678], [8.272, 1.327, 20.14], [8.206, 5.037, 20.934], [9.394, 10.194, 20.502], [4.22, 3.221, 20.528], [1.971, 8.508, 24.678], [0.354, 10.216, 19.014], [6.894, 6.76, 22.868], [1.648, 10.257, 22.862], [1.453, 4.986, 19.213], [3.031, 4.996, 20.46], [7.361, 3.93, 15.018], [9.664, 5.012, 24.624], [9.431, 3.203, 20.531], [9.666, 8.508, 24.619], [8.371, 6.758, 24.251], [4.366, 3.265, 22.673], [9.618, 6.761, 22.662], [7.224, 5.01, 24.681], [3.116, 3.256, 24.257], [8.372, 10.258, 24.248], [5.783, 1.509, 23.156], [9.621, 10.26, 22.662], [3.118, 10.256, 24.254], [0.284, 8.541, 21.032], [5.674, 8.375, 15.493], [8.02, 3.502, 19.093], [4.185, 6.785, 20.543], [3.117, 6.756, 24.257], [5.784, 8.51, 23.156], [4.396, 10.318, 20.545], [6.007, 10.357, 19.199], [0.231, 4.956, 20.973], [1.698, 8.568, 19.505], [3.632, 2.395, 16.777], [0.134, 5.826, 16.021], [1.616, 6.864, 15.278], [7.994, 2.008, 16.976], [5.553, 4.996, 21.02], [2.868, 7.273, 16.654], [1.59, 5.285, 17.192], [6.502, 9.771, 14.329], [8.612, 9.459, 18.445], [6.893, 5.075, 19.469], [9.985, 9.0, 17.21], [6.319, 6.62, 14.742], [9.515, 4.488, 17.096], [10.271, 10.19, 15.891], [6.491, 8.476, 17.166], [8.896, 3.244, 15.883], [1.814, 1.209, 17.103], [5.976, 5.081, 15.799], [9.563, 3.095, 12.576], [5.534, 8.514, 20.937], [0.403, 6.774, 19.213], [9.502, 7.376, 16.368], [1.309, 8.479, 17.41], [2.987, 7.069, 18.716], [4.528, 3.817, 15.913], [0.21, 8.413, 12.431], [2.934, 10.217, 19.134], [1.254, 0.943, 15.221]]}, "structure_after_r2SCAN": {"cell_angstrom": [10.5, 10.5, 30.0], "elements": "O Si O O Si Si O O O O O Si O Si O Si O O Si O O O O Si Si O Si O Si O Si O O O Si Si O O Si O O O Si O Si O Si Si Si O O O Si Si O O O Si O O O O O O O Si O O O O O O O O O Hf Hf O O O O O O O O Hf O O O O O O O Hf O O O O O O Hf Hf O O O O Hf O Hf Hf O O O Hf Hf O O O O Hf O O O Hf O Hf O O O Hf Hf Hf O Hf O Hf O Hf Hf Hf Hf O O Hf Nb Ta O O O Nb O O O Ta Nb O O O O Nb O Ta O O O O O O O O O Ta", "tags": "1000001100100110001011011011110010101011100100010011000011100010000010102122111222221221122212122111122111111221111212211121222222222211112211111111111111111111111111111111", "positions_angstrom": [[8.412, 9.409, 9.745], [5.124, 1.172, 6.341], [5.323, 3.706, 8.679], [8.865, 1.651, 6.044], [7.66, 2.62, 6.562], [10.136, 1.412, 7.014], [8.005, 0.97, 12.674], [3.955, 0.373, 10.468], [8.237, 4.099, 6.31], [4.528, 6.225, 8.685], [10.503, 0.442, 12.258], [8.641, 9.618, 8.171], [7.549, 8.554, 5.319], [4.716, 1.444, 11.379], [3.609, 2.563, 11.747], [0.167, 6.698, 8.705], [8.772, 8.165, 7.468], [3.753, 8.69, 9.146], [2.926, 10.022, 9.574], [9.89, 0.076, 7.892], [10.076, 4.173, 10.353], [5.37, 0.952, 12.768], [0.75, 8.021, 7.908], [9.811, 7.232, 11.678], [1.052, 9.726, 12.13], [2.434, 0.303, 8.204], [7.358, 8.574, 10.656], [8.244, 7.632, 11.626], [2.452, 3.385, 10.974], [3.211, 4.41, 10.011], [5.025, 7.752, 8.729], [9.002, 6.321, 5.5], [5.98, 1.931, 10.447], [10.246, 2.674, 8.042], [9.338, 1.501, 11.954], [6.013, 2.256, 8.876], [5.809, 1.108, 16.961], [3.163, 4.462, 7.281], [10.394, 2.739, 9.654], [9.894, 5.783, 12.369], [6.53, 9.577, 11.572], [3.552, 1.296, 5.96], [1.809, 5.321, 6.979], [2.067, 10.07, 13.385], [9.44, 5.14, 6.528], [1.423, 5.681, 8.532], [2.34, 0.419, 6.595], [10.419, 4.309, 11.978], [8.935, 7.883, 5.86], [7.305, 10.165, 7.446], [1.728, 9.667, 10.645], [1.543, 4.17, 12.059], [4.047, 4.688, 8.673], [1.264, 8.144, 6.359], [5.156, 1.198, 7.978], [0.493, 4.634, 6.259], [6.268, 7.801, 9.765], [6.699, 0.022, 12.87], [9.344, 1.692, 10.34], [9.471, 5.82, 8.006], [0.996, 1.225, 6.189], [10.416, 8.448, 5.456], [4.337, 8.444, 15.694], [2.024, 6.709, 6.113], [6.22, 2.295, 5.85], [6.49, 9.203, 6.398], [7.465, 2.416, 8.167], [5.609, 8.139, 7.253], [10.352, 7.15, 10.174], [2.268, 9.375, 6.072], [1.445, 2.412, 10.111], [5.518, 10.246, 5.663], [5.218, 4.659, 24.299], [3.747, 2.727, 18.263], [7.703, 9.908, 22.532], [9.178, 2.908, 23.918], [10.192, 6.422, 20.27], [3.853, 8.084, 20.614], [3.581, 1.596, 14.752], [2.453, 2.905, 22.533], [5.22, 8.157, 24.296], [7.7, 2.909, 22.536], [10.425, 2.916, 22.331], [5.221, 1.158, 24.296], [5.171, 6.056, 16.013], [6.588, 4.659, 22.826], [5.178, 9.91, 22.339], [6.393, 6.326, 18.841], [8.848, 6.306, 18.74], [2.453, 6.405, 22.535], [2.778, 1.153, 24.346], [10.473, 1.16, 24.285], [6.312, 1.261, 20.658], [1.339, 4.655, 22.818], [11.122, 1.965, 14.843], [8.032, 8.159, 24.347], [2.777, 4.652, 24.348], [1.028, 1.089, 20.649], [10.729, 4.52, 14.383], [1.207, 2.851, 18.805], [2.398, 1.074, 18.957], [1.342, 8.154, 22.816], [5.174, 6.41, 22.34], [3.792, 1.27, 20.411], [9.026, 8.186, 20.46], [7.533, 4.816, 17.079], [7.574, 1.411, 18.395], [6.381, 3.074, 18.709], [7.595, 8.072, 18.851], [1.343, 1.154, 22.815], [8.033, 1.157, 24.346], [9.066, 0.988, 19.84], [9.013, 4.69, 20.598], [10.171, 9.844, 20.19], [5.011, 2.882, 20.198], [2.778, 8.156, 24.346], [1.117, 9.854, 18.68], [7.702, 6.408, 22.536], [2.455, 9.905, 22.53], [2.247, 4.633, 18.889], [3.825, 4.649, 20.151], [8.022, 3.585, 14.71], [10.471, 4.66, 24.292], [10.217, 2.852, 20.201], [10.473, 8.156, 24.287], [9.179, 6.406, 23.92], [5.173, 2.913, 22.341], [10.425, 6.409, 22.331], [8.031, 4.658, 24.349], [3.923, 2.904, 23.925], [9.179, 9.906, 23.916], [6.59, 1.157, 22.824], [10.428, 9.908, 22.331], [3.925, 9.904, 23.922], [1.081, 8.198, 20.703], [6.289, 8.006, 15.262], [8.791, 3.143, 18.781], [4.968, 6.431, 20.219], [3.925, 6.404, 23.925], [6.591, 8.158, 22.824], [5.173, 9.976, 20.217], [6.77, 10.01, 18.892], [1.04, 4.605, 20.645], [2.482, 8.213, 19.184], [4.397, 2.077, 16.48], [0.808, 5.547, 15.732], [2.311, 6.514, 14.938], [8.749, 1.693, 16.664], [6.365, 4.644, 20.688], [3.539, 6.892, 16.342], [2.327, 4.982, 16.868], [6.758, 9.615, 14.185], [9.346, 9.162, 18.163], [7.682, 4.733, 19.135], [10.727, 8.727, 16.942], [7.102, 6.329, 14.459], [10.262, 4.17, 16.793], [10.962, 9.975, 15.676], [7.215, 8.161, 16.874], [9.581, 2.957, 15.571], [2.554, 0.911, 16.836], [6.718, 4.79, 15.482], [9.683, 2.969, 12.595], [6.325, 8.16, 20.614], [1.164, 6.418, 18.885], [10.226, 7.109, 16.074], [2.045, 8.136, 17.095], [3.735, 6.685, 18.404], [5.239, 3.531, 15.65], [0.247, 8.334, 12.42], [3.698, 9.868, 18.82], [1.941, 0.694, 14.965]]}, "run_times": ["melt and quench of 2 cells with the learned potential PET-MAD, 64 runs (172 atoms): 2,566 to 5,999 s each on 4 vCPUs (AMD EPYC, Intel Xeon).", "r²SCAN relaxation, 128 runs (172 atoms): 135 to 1,030 s each on 16 vCPUs (AMD EPYC, Intel Xeon).", "HSE06 single point, 4 runs (172 atoms): 442 to 1,088 s each on 16 vCPUs (AMD EPYC, Intel Xeon)."]}